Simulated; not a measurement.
{"fragment": "H2O", "formula": "H2O", "covered_by": "Br*, 7 in the cell, or 6.2 a nm²", "face": "Mo(110)", "about": "Part of a network of reactions for the thermal atomic layer deposition of Mo on itself. The slab was cut from the crystal at rev-vdW-DF2's lattice (a = 3.149 Å), and is 6.7 Å thick, with its lowest 50% of atoms held. In rev-vdW-DF2's tests of this slab with Cl, CO and an adatom, a finer k-mesh than the energies' moved an energy of adsorption by up to 0.03 eV (1.5%), a wider cell (where the site was the same) by 0.02 eV (0.8%), and more held layers by 0.02 eV (0.9%), where the percentages are of those energies' mean size. ", "method": "Plane-wave PAW DFT in our DFT code. rev-vdW-DF2 made the structures and vibrations, from starts that learned potentials proposed, and r²SCAN+rVV10, optB88-vdW and RPBE are single points on those structures. optB88-vdW is close kin to rev-vdW-DF2, so their agreement shows little. RPBE has no dispersion, so it binds large fragments too weakly, to the slab and to each other. A star marks what is adsorbed. Energies are electronic, with no zero-point energy unless they say so. PET-MAD ran with D3 dispersion. The slab is Mo64, with its lowest 32 atoms held, in a cell of 1.12 nm² by 22.5 Å, with a dipole correction. Its k-mesh is 2×2 shifted for structures and 3×3 for energies, which are extrapolated from a Gaussian smearing of 0.2 eV. Each energy had a search for lower electronic states. rev-vdW-DF2's also tested for a magnet, and the other methods have spin only where it found one. In a bond or a structure the slab's atoms are marked (s) and the layer's (l), and z is from the slab's highest atom under the layer alone. Atoms count as bonded within 1.22 times the sum of their covalent radii plus 0.1 Å, and hollows of different stacking aren't told apart. Wavenumbers are with the slab held still, so by the reduced mass the stretch of a bond to one of its atoms is too low, by up to about half where that atom is much the lighter. The layer is held still too, so the stretch of a heavy atom's bond to one of its light atoms can be several times too low. The layer's copies are spectators, and whatever the equation names is added to them. Every structure has that same count, which stay whole on the slab but are arranged anew, and its energy is taken against the layer alone, as its own search arranged it, which needn't be the lowest way. What is added can squeeze the spectators into the rest of a small cell, which can cost more than on a wide face at this coverage. Only a metal atom that is added, bare or in a complex, may bond to spectators, and not if one of its ligands is their like. Any other bond to one counts as another species, and so as another step. Whether such a layer would form, or last at a process's temperature, isn't tested here.", "the_layer_alone_in_rev-vdW-DF2": {"copies_by_their_bonds": {"Br to 3 Mo": 6, "Br to 4 Mo": 1}}, "known_errors": ["Against 9 binding energies of H, O and small molecules on Ru, Rh and Ir, derived from measurements, the mean absolute error was 0.33 eV (29% of the mean size) in rev-vdW-DF2, 0.49 (43%) in r²SCAN+rVV10, 0.33 (29%) in optB88-vdW and 0.29 (25%) in RPBE. In rev-vdW-DF2, all of them were too strong. RPBE's error is mostly that of NH₃ and two alkanes, which it binds too weakly or not at all. In rev-vdW-DF2, 7 differences between them of over 0.2 eV (0.61 on average) were 25% off, and 100% had the right sign. So rev-vdW-DF2 missed our pass mark (0.2 eV and 25%, with differences under 50% off and 85% right in sign). Trends between faces are barely tested. No measured case had a halogen, a precursor or a large ligand, or was on Mo or a compound.", "That check is of clean faces. Among spectators only two values were checked, water's binding among O on Ru and CO's barrier to burning among O on Rh (with 0.44 of a layer, against the measured 0.5), and the mean absolute error was 0.18 eV (20% of the mean size) in rev-vdW-DF2, 0.33 (37%) in r²SCAN+rVV10, 0.18 (21%) in optB88-vdW and 0.27 (30%) in RPBE. These are too few for a pass.", "A lower arrangement may exist. A fragment that is no step's reactant has seldom had such a start.", "Of 161 random states and tops on covered faces, a search twice as long from another seed found one lower by over 0.1 eV for 29 (18%), by 1.12 eV at most, and only a higher one for 25. It found one for 1 of the 2 that had none.", "In 14 random cases with no spin in the narrower cells, VASP's r²SCAN+rVV10 gave the saddles' heights over their two ends within 0.008 eV of this program's on average (1.0% of their mean size), and 0.04 eV at worst."], "search": "The learned potential PET-MAD relaxed 72 starts, and then 32 changes to the lowest. Another learned potential relaxed the lowest again. DFT relaxed 3 of the proposed structures.", "reaction": "H2O(g) → H2O*", "its_energy_eV": {"covered": {"rev-vdW-DF2": -0.67, "r²SCAN+rVV10": -0.79, "optB88-vdW": -0.71, "RPBE": -0.18, "range": "0.61 eV, 104% of their mean size (0.12 eV without RPBE)", "signs": "agree"}, "clean": {"rev-vdW-DF2": -0.68, "r²SCAN+rVV10": -0.79, "optB88-vdW": -0.69, "RPBE": -0.29}}, "rise_from_the_clean_face_eV": {"rev-vdW-DF2": 0.01, "r²SCAN+rVV10": 0.01, "optB88-vdW": -0.02, "RPBE": 0.11, "range": "0.13 eV, of values near zero (0.03 eV without RPBE)", "signs": "too near zero to tell"}, "in_rev-vdW-DF2": {"bonded": "O to 1 Mo", "bonded_on_the_clean_face": "O to 1 Mo", "bonds_to_the_slab_Å": {"O1–Mo(s)": [2.33]}, "own_bonds_Å": {"O1–H2": 0.98, "O1–H3": 0.98}, "bader_charge_e": -0.0, "bader_charges_e": {"O1": -1.14, "H2": 0.57, "H3": 0.57}, "work_function_eV": {"the_layer_alone": 4.38, "with_it": 4.2}, "wavenumbers_cm-1": "119 150 189 252 464 586 1536 3457 3590", "to_the_nearest_spectators_Å": ["H3–Br(l) 2.50", "O1–Br(l) 3.33", "H2–Br(l) 3.52"], "structure_Å": "O1 0.00 0.00 2.22; H2 0.86 -0.42 2.43; H3 -0.69 -0.64 2.49; Mo(s) -0.03 0.08 -0.11; Br(l) -2.92 -1.72 2.11; Br(l) -2.68 1.96 2.00; Br(l) 4.13 0.81 2.02"}, "run_times": ["a search for a fragment's layers with the learned potential PET-MAD (78 atoms): 1,186 s on 16 vCPUs (AMD EPYC).", "anneals by molecular dynamics, and relaxations with a learned potential, and not DFT (71 atoms): 87 s on one shared H100.", "relaxations with a learned potential, and not DFT, 2 runs (71 to 74 atoms): 1 to 3 s each on one shared H100.", "rev-vdW-DF2 relaxation of a slab in our DFT code, 8 runs (71 to 74 atoms): 37 to 306 s each on 16 vCPUs (AMD EPYC, Intel Xeon).", "rev-vdW-DF2 single point on a slab in our DFT code, with a search for lower electronic states, 3 runs (71 to 74 atoms): 21 to 271 s each on 16 vCPUs (AMD EPYC).", "a search for a fragment's poses with the learned potential PET-MAD (67 atoms): 46 s on 16 vCPUs (AMD EPYC).", "a search for a fragment's poses among spectators with the learned potential PET-MAD (74 atoms): 386 s on 16 vCPUs (Intel Xeon).", "r²SCAN+rVV10 single point on a slab in our DFT code, with a search for lower electronic states, 2 runs (71 to 74 atoms): 138 to 505 s each on 16 vCPUs (AMD EPYC, Intel Xeon).", "optB88-vdW single point on a slab in our DFT code, with a search for lower electronic states, 2 runs (71 to 74 atoms): 43 to 62 s each on 16 vCPUs (AMD EPYC).", "RPBE single point on a slab in our DFT code, with a search for lower electronic states, 2 runs (71 to 74 atoms): 32 to 188 s each on 16 vCPUs (AMD EPYC, Intel Xeon).", "rev-vdW-DF2 force constants of an adsorbate by finite differences in our DFT code (74 atoms): 548 s on 16 vCPUs (Intel Xeon)."]}